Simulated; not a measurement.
{"material": "amorphous Si₈₅B₁₅ oxynitride with 75% N", "family": "silicate glasses and oxynitrides", "design": {"base": "Si", "second": "B", "second_percent": 15, "third": null, "third_percent": 0, "fourth": null, "fourth_percent": 0, "nitrogen": 75}, "nominal_atomic_percent": {"B": 6.25, "N": 43.75, "O": 14.58, "Si": 35.42}, "method": "One cell of this glass, which learned potentials quenched from the melt and DFT then relaxed. One cell's values scatter about the glass's. Springs kept the hot anions from pairing. So fast a quench leaves more disorder than a real glass has, and the composition may really crystallise or unmix. VASP then calculated the cells in r²SCAN+rVV10 at one k-point, without spin. A cell counts as relaxed if no force is over 0.15 eV/Å. A learned potential proposes how the ions follow a strain or a field, and directions in which it slides are pinned. That can leave one cell's modulus a fifth too high. The moduli are Voigt's averages, an upper bound. Neighbours are counted within 1.32 times the cation's usual distance to its three nearest anions, and their means are over the cations. The mean bond length averages each kind of bond's median. The formation energy is from the elements' crystals and molecules, whose runs had their own cutoff and k-meshes, with no correction. The electrons' responses are plain r²SCAN's. The spectrum is of independent electrons on a finer mesh, with the empty bands raised by HSE06's shift. Tauc's line is fitted where α is 30,000 to 200,000 per cm, and no gap is given where it ends well below the cells' lowest transitions. The index is at 633 nm, from ε∞ in a finite field, with that spectrum's dispersion.", "check_against_measurements": {"summary": "Against measurements on dense films and bulk glasses of oxides and oxynitrides, this method's mean error, and its root-mean-square error in a change, were: density 1% low and 5% (45 cases); Young's modulus 18% low and 21% (29 cases); index 1% high and 3% (34 cases); dielectric constant κ 3% low and 37% (76 cases); Tauc gap 13% low and 23% (31 cases, and 1 with no value). Over amorphous materials of all sorts, they were 1% high and 2% for 50 bond lengths, and 1% high and 13% for 53 coordination numbers. No formation energy or thermal conductivity was compared.", "properties": {"density": {"bar": "met", "least_change_taken_as_resolved": "12%"}, "Young's modulus": {"bar": "missed, with an error in a change of 21% (23% among films), against a bar of 11% and 64% for predicting no change", "least_change_taken_as_resolved": "26%"}, "refractive index": {"bar": "missed, with an error in a change of 4.1% among films, against a bar of 3.5% and 19% for predicting no change", "least_change_taken_as_resolved": "7%"}, "dielectric constant κ": {"bar": "missed, with an error in a change of 37% (45% among films), against a bar of 15% and 90% for predicting no change", "least_change_taken_as_resolved": "45%"}, "Tauc gap": {"bar": "missed, with an error in a change of 23%, against a bar of 9% and 39% for predicting no change", "least_change_taken_as_resolved": "26%"}, "mean bond length": {"bar": "missed, with an error in a change of 2.7% among films, against a bar of 2% and 22% for predicting no change", "least_change_taken_as_resolved": "4%"}, "mean coordination number": {"bar": "missed, with an error in a change of 13% (15% among films), against a bar of 10% and 69% for predicting no change", "least_change_taken_as_resolved": "17%"}}}, "atoms_in_the_cell": {"B": 6, "N": 44, "O": 15, "Si": 36}, "density_g_per_cm3": 2.927, "youngs_modulus_gpa": 221.988, "mean_coordination": 3.881, "mean_bond_length_angstrom": 1.695, "formation_energy_ev_per_atom": -1.487, "static_dielectric_constant": 7.194, "refractive_index": 1.916, "tauc_gap_ev": 4.783, "bulk_modulus_gpa": 153.998, "shear_modulus_gpa": 88.108, "electronic_dielectric_constant": 3.584, "hse06_gap_between_levels_at_gamma_ev": 4.595, "failures": [], "structure_from_the_learned_potential": {"cubic_cell_side_angstrom": 10.321, "positions_angstrom": {"B": [[0.713, 5.012, 2.336], [3.503, 4.917, 8.835], [7.652, 5.149, 7.632], [5.278, 4.281, 10.107], [5.49, 9.462, 3.383], [7.706, 4.991, 10.068]], "N": [[5.459, 0.608, 8.783], [9.812, 10.041, 1.146], [4.88, 0.449, 3.703], [7.295, 9.824, 0.109], [0.586, 5.036, 6.17], [0.011, 2.897, 8.404], [2.636, 1.367, 2.522], [8.652, 5.174, 0.793], [9.44, 2.631, 5.443], [7.099, 6.448, 7.933], [7.573, 4.521, 6.33], [0.398, 6.317, 1.669], [4.267, 3.118, 2.825], [2.059, 4.474, 2.13], [7.008, 3.634, 2.199], [3.869, 9.637, 0.162], [7.362, 7.563, 1.946], [7.674, 5.903, 3.723], [1.988, 9.001, 2.436], [5.582, 6.567, 5.696], [9.23, 7.734, 10.052], [1.004, 0.898, 6.689], [0.41, 0.533, 3.846], [7.61, 2.197, 7.76], [3.647, 1.815, 5.987], [5.619, 1.199, 1.26], [3.866, 4.571, 10.23], [6.765, 1.766, 5.155], [6.73, 9.175, 3.987], [2.563, 4.046, 8.037], [8.229, 4.543, 8.804], [5.894, 7.693, 10.301], [4.305, 5.961, 8.216], [8.857, 10.24, 5.668], [3.248, 9.765, 7.648], [6.277, 5.227, 10.105], [7.983, 7.648, 5.628], [4.87, 8.56, 2.422], [4.937, 5.675, 2.208], [9.967, 4.415, 3.188], [9.71, 0.174, 9.02], [9.377, 8.485, 3.622], [2.87, 7.012, 1.328], [8.259, 2.145, 0.114]], "O": [[1.491, 8.809, 9.652], [1.93, 1.052, 9.24], [5.391, 10.193, 6.137], [0.372, 7.925, 6.049], [2.752, 6.914, 6.255], [2.611, 9.94, 4.912], [5.741, 8.388, 7.704], [5.074, 3.175, 7.608], [1.611, 3.165, 4.392], [5.84, 4.22, 4.493], [8.274, 0.716, 3.078], [1.509, 6.682, 3.994], [5.859, 2.963, 9.936], [3.766, 4.593, 5.822], [0.487, 5.518, 9.163]], "Si": [[3.399, 5.4, 1.369], [7.793, 7.723, 3.639], [9.945, 6.177, 0.149], [5.122, 1.188, 5.222], [9.576, 10.037, 2.839], [3.422, 8.632, 1.512], [5.567, 10.248, 0.069], [2.603, 0.406, 6.327], [7.562, 0.305, 4.519], [10.147, 1.033, 5.403], [8.695, 2.921, 8.888], [2.668, 9.912, 9.269], [6.824, 2.428, 1.031], [0.571, 1.254, 8.337], [1.282, 6.618, 5.626], [5.783, 6.54, 9.04], [2.524, 3.056, 3.02], [1.545, 7.32, 2.471], [0.171, 3.886, 4.815], [6.751, 5.405, 5.079], [1.977, 0.066, 3.448], [4.385, 1.459, 2.446], [0.862, 4.415, 7.945], [8.362, 4.836, 2.511], [9.353, 8.585, 5.388], [6.686, 7.488, 6.651], [4.119, 6.064, 6.449], [10.273, 9.139, 10.023], [6.025, 2.153, 8.415], [7.603, 8.167, 0.383], [5.534, 4.233, 2.927], [4.952, 9.798, 7.604], [5.71, 7.193, 1.715], [7.818, 2.79, 6.111], [8.684, 0.506, 0.073], [3.631, 3.331, 6.817]]}}, "structure_relaxed_by_dft": {"cubic_cell_side_angstrom": 10.31, "positions_angstrom": {"B": [[0.707, 5.0, 2.336], [3.491, 4.914, 8.824], [7.651, 5.147, 7.638], [5.289, 4.293, 10.102], [5.477, 9.442, 3.386], [7.7, 4.985, 10.068]], "N": [[5.447, 0.611, 8.777], [9.805, 10.014, 1.134], [4.883, 0.447, 3.701], [7.288, 9.813, 0.103], [0.591, 5.034, 6.159], [0.013, 2.889, 8.394], [2.642, 1.362, 2.515], [8.652, 5.155, 0.802], [9.431, 2.633, 5.433], [7.093, 6.447, 7.937], [7.572, 4.524, 6.333], [0.401, 6.307, 1.667], [4.269, 3.117, 2.826], [2.052, 4.462, 2.129], [6.999, 3.628, 2.198], [3.848, 9.635, 0.162], [7.344, 7.556, 1.944], [7.66, 5.907, 3.715], [1.974, 8.99, 2.434], [5.583, 6.572, 5.697], [9.212, 7.713, 10.04], [1.003, 0.898, 6.672], [0.407, 0.544, 3.832], [7.605, 2.192, 7.751], [3.634, 1.818, 5.973], [5.616, 1.185, 1.261], [3.871, 4.568, 10.214], [6.761, 1.77, 5.142], [6.713, 9.152, 3.996], [2.559, 4.038, 8.021], [8.215, 4.534, 8.809], [5.858, 7.709, 10.293], [4.3, 5.949, 8.202], [8.849, 10.233, 5.656], [3.241, 9.747, 7.634], [6.278, 5.242, 10.107], [7.982, 7.634, 5.632], [4.85, 8.553, 2.421], [4.921, 5.671, 2.218], [9.951, 4.409, 3.187], [9.706, 0.163, 9.002], [9.374, 8.479, 3.623], [2.86, 7.002, 1.33], [8.261, 2.138, 0.122]], "O": [[1.486, 8.782, 9.631], [1.927, 1.047, 9.226], [5.383, 10.201, 6.134], [0.382, 7.923, 6.049], [2.753, 6.92, 6.243], [2.61, 9.924, 4.899], [5.737, 8.39, 7.705], [5.074, 3.167, 7.593], [1.617, 3.159, 4.382], [5.85, 4.221, 4.493], [8.257, 0.705, 3.057], [1.498, 6.659, 3.992], [5.873, 2.966, 9.928], [3.771, 4.594, 5.805], [0.499, 5.512, 9.157]], "Si": [[3.39, 5.388, 1.366], [7.787, 7.715, 3.633], [9.933, 6.162, 0.151], [5.117, 1.202, 5.212], [9.574, 10.023, 2.826], [3.405, 8.621, 1.506], [5.56, 10.22, 0.07], [2.6, 0.404, 6.315], [7.547, 0.297, 4.509], [10.135, 1.038, 5.389], [8.686, 2.916, 8.884], [2.66, 9.893, 9.254], [6.821, 2.411, 1.034], [0.568, 1.25, 8.319], [1.282, 6.61, 5.625], [5.772, 6.538, 9.034], [2.529, 3.048, 3.008], [1.535, 7.312, 2.474], [0.174, 3.884, 4.808], [6.755, 5.408, 5.088], [1.969, 0.067, 3.441], [4.388, 1.454, 2.441], [0.858, 4.405, 7.935], [8.35, 4.826, 2.511], [9.347, 8.575, 5.39], [6.685, 7.488, 6.656], [4.119, 6.066, 6.439], [10.256, 9.114, 9.995], [6.02, 2.151, 8.407], [7.589, 8.158, 0.382], [5.53, 4.237, 2.931], [4.943, 9.797, 7.596], [5.69, 7.186, 1.716], [7.813, 2.792, 6.105], [8.678, 0.502, 0.065], [3.626, 3.332, 6.803]]}}, "run_times": ["melt and quench on the learned potential PET-MAD-S 1.6 (with VASP's single points, to correct its pressure), 5 runs (96 to 103 atoms): 5,996 to 6,581 s each on 4 vCPUs (AMD EPYC).", "r²SCAN+rVV10 relaxation in VASP, 6 runs (96 to 103 atoms): 166 to 483 s each on 16 vCPUs (AMD EPYC, Intel Xeon).", "r²SCAN response to a field in VASP, 4 runs (96 to 103 atoms): 646 to 1,127 s each on 16 vCPUs (AMD EPYC).", "r²SCAN+rVV10 force constants in VASP, 4 runs (96 to 103 atoms): 278 to 650 s each on 16 vCPUs (AMD EPYC, Intel Xeon).", "r²SCAN+rVV10 elastic constants in VASP, 6 runs (96 to 103 atoms): 389 to 716 s each on 16 vCPUs (AMD EPYC, Intel Xeon).", "HSE06 levels in VASP, 4 runs (96 to 103 atoms): 82 to 117 s each on 16 vCPUs (AMD EPYC).", "r²SCAN optical spectrum in VASP, 4 runs (96 to 103 atoms): 309 to 516 s each on 16 vCPUs (AMD EPYC, Intel Xeon).", "melt and quench on the learned potential PET-MAD-S 1.6 (101 atoms): 6,963 s on 4 vCPUs (AMD EPYC)."]}